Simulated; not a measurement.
{"formula": "In4Sb3As", "space_group": "P-43m", "property": "core-level shift in X-ray photoemission", "of": {"line": "In 3d", "reference": "indium, in space group 139"}, "method": {"name": "r²SCAN without spin–orbit coupling, with a core electron taken out of one atom in a supercell of 32 atoms, and the valence electrons relaxed (ΔSCF). Our own script subtracts the reference crystal's result", "program": "VASP 6.6.1", "known_error": "In our tests on 43 lines of metals it missed the measured shifts by 0.3 eV on average, and Pd's and Pt's in intermetallics were about 0.6 too high."}, "notes": ["A positive shift is a higher binding energy than the reference's. The initial-state part is from the level's depth in the ground state, and the screening part is positive where the hole is screened less well than in the reference. Satellites, vibrations and surfaces are left out.", "The level's depth is from the crystal's own cell, and the screening part from two runs of the supercell with the same settings, with the hole and without. There the hole's atom is a species of its own, and the others may have softer PAW files.", "The reference was calculated at its measured structure."], "caution": "Some of these results are doubtful; see the notes after them.", "values": {"binding_energy_from_the_fermi_level_eV": 444.04, "binding_energy_shift_eV": 0.14, "initial_state_part_eV": -0.12, "screening_part_eV": 0.26, "counted_from": "the Fermi level", "reference_counted_from": "the Fermi level"}, "structure": {"cell": {"a": 6.413}, "sites": [["In", "4e", 0.2413, 0.2413, 0.2413], ["Sb", "3c", 0, 0.5, 0.5], ["As", "1a", 0, 0, 0]], "relaxed_in": "r²SCAN+rVV10", "starting_structure": "an ordered model of a disordered alloy, made by putting other elements into a structure from the Materials Project or the Crystallography Open Database and relaxing it with the learned potential PET-OMat"}, "ground_state": {"method": "r²SCAN+rVV10", "program": "our DFT code", "energy_above_hull_meV_per_atom": 15, "magnetic_order": "none"}, "notes_on_the_results": {"notes": ["The crystal has too few states at the Fermi level to take the hole's electron, so the supercell is left charged, with no correction for that. The energies may be too low by 0.1 to 0.3 eV.", "The remaining notes are on the crystal's structure and ground state.", "The ground state's bands, in r²SCAN+rVV10, touch or overlap only slightly, and that functional can close a real gap."]}, "run_times": {"this_property": ["VASP, r²SCAN ground state with its core levels, 2 runs: 42 s (1 atom, 20×20×20 k-mesh) and 77 s (8 atoms, 500 k-points) on 16 vCPUs (AMD EPYC).", "VASP, r²SCAN ΔSCF core-level binding energy from a ground state and a core-hole run, 3 runs: from 2.1 min (32 atoms, 3×3×3 k-mesh) to 4.8 min (27 atoms, 75 k-points) on 16 vCPUs, summing to 9.3 min.", "Together these used 3.0 vCPU-hours.", "Its runs, timed or not, include those on its reference."]}}